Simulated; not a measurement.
{"formula": "IrGeP", "space_group": "Pmn2_1", "property": "spin–orbit splittings at the band edges", "method": {"name": "r²SCAN with spin–orbit coupling", "program": "dft", "known_error": "In our tests on 11 semiconductors with no atom heavier than tellurium, r²SCAN's split-off energies were typically 5% under the measured ones (in Carrier and Wei, arXiv:cond-mat/0403409), while its gaps are usually too narrow, and its spin splittings have had only one test against measurement (Sakano et al., arXiv:1205.3005)."}, "notes": ["The bands, and so the gap, were made self-consistent with spin–orbit coupling, with no atom moved.", "Coordinates of k are in the reciprocal axes of the conventional cell."], "caution": "The crystal's structure or ground state is in some doubt; see the notes after the results.", "values": {"r²SCAN_gap_without_the_coupling_eV": 0.17, "r²SCAN_gap_with_the_coupling_eV": 0.14, "valence_top_at": "zone-boundary point k = (0.5, 0, 0.5)", "conduction_bottom_at": "near k = (0.31, 0, 0)", "valence_spin_splitting_meV": 0, "valence_spin_splitting_coefficient_α_eV_Å": "under 0.05", "conduction_spin_splitting_meV": 62}, "structure": {"cell": {"a": 2.904, "b": 5.388, "c": 6.101}, "sites": [["Ir", "2a", 0, 0.2265, 0], ["Ge", "2a", 0, 0.4099, 0.3724], ["P", "2a", 0, 0.0816, 0.6323]], "relaxed_in": "r²SCAN", "starting_structure": "a calculated one from the Alexandria database"}, "ground_state": {"method": "r²SCAN", "program": "dft", "energy_above_hull_meV_per_atom": 10, "magnetic_order": "none"}, "notes_on_the_results": {"notes": ["Without the coupling, neither edge is a threefold level that lies clear of the other bands, so no split-off energy is given.", "Spins at the valence edge: the band's two branches lie within 1 meV of each other. Near the zone-boundary point k = (0.5, 0, 0.5) they have no splitting that is linear in k, or one with a coefficient under 0.05 eV Å. The fit gives about 0.012, which is too small to be resolved here.", "Spins at the conduction edge: the band's two branches lie 62 meV apart, with their spins along [0 1 0]. The edge is a valley away from the k-points at which time reversal makes them meet, so it has no linear coefficient.", "The remaining notes are on the crystal's structure and ground state.", "In r²SCAN, a gap as narrow as this crystal's is often half the real one, or less."]}, "run_times": {"this_property": ["r²SCAN+SOC single point with band energies (6 atoms, 168 k-points, with a search for the band edges over many further k-points): 16 s on 16 vCPUs (AMD EPYC)."]}}